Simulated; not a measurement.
{"formula": "V6Ni16Si7", "space_group": "Fm-3m", "property": "relaxed structure and formation energy", "method": {"name": "r²SCAN", "program": "dft", "known_error": "On magnetic metals in our tests, it missed measured formation enthalpies by 0.08 eV per atom and volumes by 2% on average. Its competing phases and elements may have used one too. Put on one zero, their energies agreed within 0.13 meV per atom in nine of ten, but about one magnetic run in fifty ended in another state."}, "notes": ["A learned potential took the relaxation's first steps, and DFT finished it. No distortion of lower symmetry was looked for, except any that an order of spins or orbitals brings, so the crystal may be unstable against one.", "The hull is built from a list of measured and predicted phases of these elements, in the same method. Most of those were relaxed by a learned potential and then loosely by DFT, which in a few left the potential's cell as it was.", "In our tests the cohesive energies of 22 transition metals missed by 0.4 eV per atom on average, and a compound carries its elements' errors in proportion.", "The states at the Fermi level are averaged over about 0.1 eV.", "A label such as Ni1 counts that element's sites, in the structure's order.", "The formation energy is relative to bcc V, ferromagnetic fcc Ni and diamond Si.", "Our list of phases has no other structure of this formula, so none was compared.", "r²SCAN can give a metal moments that are too large, or that the real one lacks, and can choose the wrong order."], "caution": "Some of these results are doubtful; see the notes after them.", "values": {"formation_energy_eV_per_atom": -0.501, "energy_above_hull_meV_per_atom": 0, "cohesive_energy_eV_per_atom": 5.16, "band_gap_eV": 0.0, "states_at_fermi_level_per_eV_per_atom": 0.64, "unenhanced_sommerfeld_coefficient_mJ_per_K2_per_mol_of_atoms": 1.51, "density_g_per_cm3": 7.2, "volume_Å3_per_atom": 11.46, "magnetic_order": "ferrimagnetic", "kind_of_order_is_decided_in_this_method": true, "net_moment_μB_per_formula_unit": 3.5, "dimensions_of_bonding": 3, "is_polar": false, "nearest_neighbours_Å": {"Ni–Si": 2.23, "V–Ni": 2.63}, "neighbours": {"V": "8 Ni (4 at 2.63 and 4 at 2.74 Å), 4 Si at 2.81 Å and 4 V at 3.06 Å", "Ni1": "4 Si (1 at 2.23 and 3 at 2.44 Å), 6 Ni (3 at 2.50 and 3 at 2.57 Å) and 3 V at 2.74 Å", "Ni2": "3 Si at 2.24 Å, 6 Ni (3 at 2.50 and 3 at 2.56 Å) and 3 V at 2.63 Å [icosahedron]", "Si1": "8 Ni at 2.23 Å [cube]", "Si2": "8 Ni (4 at 2.24 and 4 at 2.44 Å) and 4 V at 2.81 Å [icosahedron]"}, "shortest_distances_of_other_pairs_Å": {"Si–Si": 3.89}, "lowest_mixture_of_other_formulas": [{"formula": "Ni3Si", "space_group": "Pm-3m", "share_of_atoms": 0.379, "formation_energy_eV_per_atom": -0.437, "structure_is_from": "the Materials Project"}, {"formula": "V2Ni3Si", "space_group": "P6_3/mmc", "share_of_atoms": 0.362, "formation_energy_eV_per_atom": -0.431, "structure_is_from": "our own calculations"}, {"formula": "VNiSi", "space_group": "Pnma", "share_of_atoms": 0.259, "formation_energy_eV_per_atom": -0.617, "structure_is_from": "the Materials Project"}], "energy_above_that_mixture_meV_per_atom": -19}, "structure": {"cell": {"a": 10.997}, "sites": [["V", "24e", 0.303, 0, 0], ["Ni", "32f", 0.117, 0.117, 0.117], ["Ni", "32f", 0.3324, 0.3324, 0.3324], ["Si", "4a", 0, 0, 0], ["Si", "24d", 0, 0.25, 0.25]], "relaxed_in": "r²SCAN", "before_relaxation": {"source": "a calculated one from the Materials Project", "space_group": "Fm-3m", "cell": {"a": 11.048}, "sites": [["V", "24e", 0.3092, 0, 0], ["Ni", "32f", 0.1175, 0.1175, 0.1175], ["Ni", "32f", 0.3341, 0.3341, 0.3341], ["Si", "4a", 0, 0, 0], ["Si", "24d", 0, 0.25, 0.25]]}}, "notes_on_the_results": {"notes": ["The relaxed crystal is itself among the listed phases, one from the Materials Project, and the Materials Project or the COD lists a sample in its space group.", "A non-collinear magnetic order, of which none was calculated, is likely to be lower.", "In its magnetic order, a distortion shifts atoms by up to 0.02 Å, which is averaged out in the structure that is given."]}, "run_times": {"relaxation_and_ground_state": ["The learned potential PET-OMat, first guess at the structure, which DFT may not use (29 atoms): 10 s on 4 vCPUs (AMD EPYC).", "r²SCAN single point, 3 runs (29 atoms): from 18 s (5×5×5 k-mesh, light settings) to 29 s (3×3×3 k-mesh, spin-polarised) on 4 vCPUs (AMD EPYC), summing to 75 s.", "r²SCAN single point, 24 runs (spin-polarised): from 11 s to 1.9 min (both of those: 29 atoms, 5×5×5 k-mesh, light settings) on 16 vCPUs (AMD EPYC), summing to 16 min.", "r²SCAN relaxation, 4 runs (spin-polarised): from 23 s (29 atoms, 5×5×5 k-mesh, 5 steps) to 69 s (29 atoms, 5×5×5 k-mesh, 8 steps) on 16 vCPUs (AMD EPYC), summing to 2.9 min.", "r²SCAN single point with band energies (29 atoms, 7×7×7 k-mesh, bands at 70 k-points, spin-polarised): 79 s on 16 vCPUs (AMD EPYC).", "Together these used 5.4 vCPU-hours."]}}